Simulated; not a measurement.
{"formula": "La2AgCuO2S2", "space_group": "P-4m2", "property": "Seebeck coefficient against doping and temperature", "of": {"carriers": "electrons"}, "method": {"name": "Boltzmann equation at a constant relaxation time, on r²SCAN's bands with spin–orbit coupling", "program": "The DFT code and BoltzTraP2 26.3.1", "known_error": "In our only tests with gaps over 1 eV in r²SCAN, on three oxides and TiCoSb, whose gaps reach 2.2 eV, it fell short of all 14 measured coefficients, typically by a third. Our checks add no k-points between the lines that a note describes, so a value can occasionally be off by several times what they show, above all where many bands cross near an edge, as in a supercell."}, "notes": ["Each mass is that of one parabolic band with as many electrons and the same conductivity or Seebeck coefficient.", "The values without an axis are for grains of all orientations side by side.", "While one sign of carrier conducts, the coefficient depends on how the relaxation time changes with energy, and not on its length. The second set of values has scattering in proportion to the density of states, which in doped crystals missed measurements by more, nearly always falling short, and sometimes had the wrong sign.", "The highest power factor is sought among the dopings of 10¹⁷ to 10²¹ per cm³ that give the coefficient the carriers' own sign, and leave the Fermi level within 0.5 eV of the gap.", "Doping only moves the Fermi level in the static crystal's bands, which is crude at 10²¹ per cm³. Phonon drag and polarons are left out, and whether the crystal can be so doped or so heated isn't calculated.", "The remaining notes are on the crystal's structure and ground state.", "r²SCAN binds monovalent Cu in oxides too weakly against divalent Cu and the metal, by about 0.1 eV for each Cu atom in our test against measurement. So it makes Cu₂O unstable against CuO and Cu, though the real one is stable.", "r²SCAN puts Cu's and Ag's filled d levels too high, so such a compound's gap is typically 0.6 to 1.1 eV too narrow, and can close."], "values": {"net_doping_per_cm3": [1e+18, 1e+19, 1e+20, 1e+21], "seebeck_coefficient_microvolt_per_K": {"300 K": [-377, -189, -59, -11], "600 K": [-471, -277, -112, -27], "900 K": [-530, -334, -156, -50]}, "seebeck_coefficient_with_scattering_by_density_of_states_microvolt_per_K": {"300 K": [-325, -142, -23, 17], "600 K": [-411, -217, -54, 35], "900 K": [-463, -267, -86, 38]}, "seebeck_coefficient_by_axis_microvolt_per_K": {"a": {"300 K": [-377, -190, -61, -16], "600 K": [-474, -280, -116, -35], "900 K": [-536, -340, -164, -59]}, "c": {"300 K": [-375, -187, -55, 50], "600 K": [-464, -269, -98, 60], "900 K": [-512, -316, -130, 34]}}, "conductivity_over_relaxation_time_1e18_per_ohm_m_s": {"300 K": [0.066, 0.64, 5.2, 20], "600 K": [0.058, 0.57, 4.8, 19], "900 K": [0.049, 0.48, 4.1, 18]}, "conductivity_over_relaxation_time_by_axis_1e18_per_ohm_m_s": {"a": {"300 K": [0.073, 0.71, 5.9, 27], "600 K": [0.065, 0.63, 5.5, 26], "900 K": [0.055, 0.55, 4.8, 24]}, "c": {"300 K": [0.052, 0.5, 3.9, 4.9], "600 K": [0.044, 0.43, 3.4, 5.2], "900 K": [0.035, 0.34, 2.8, 5.5]}}, "undoped_seebeck_coefficient_microvolt_per_K": {"900 K": -568}, "undoped_seebeck_coefficient_with_scattering_by_density_of_states_microvolt_per_K": {"900 K": -1006}, "undoped_seebeck_coefficient_by_axis_microvolt_per_K": {"a": {"900 K": -486}, "c": {"900 K": -887}}, "undoped_conductivity_over_relaxation_time_1e18_per_ohm_m_s": {"900 K": 6.2e-05}, "undoped_conductivity_over_relaxation_time_by_axis_1e18_per_ohm_m_s": {"a": {"900 K": 7.4e-05}, "c": {"900 K": 3.8e-05}}, "undoped_carriers_of_each_sign_per_cm3": {"900 K": 990000000000000.0}, "fermi_level_above_the_conduction_band_bottom_eV": {"300 K": [-0.05, 0.02, 0.17, 0.5], "600 K": [-0.16, -0.03, 0.15, 0.48], "900 K": [-0.29, -0.11, 0.11, 0.45]}, "conductivity_mass_in_electron_masses": {"300 K": [0.43, 0.44, 0.54, 1.4], "600 K": [0.49, 0.5, 0.59, 1.5], "900 K": [0.58, 0.59, 0.68, 1.6]}, "seebeck_mass_in_electron_masses": {"300 K": [0.4, 0.41, 0.43, 0.36], "600 K": [0.42, 0.42, 0.45, 0.44], "900 K": [0.44, 0.45, 0.47, 0.56]}, "highest_power_factor_over_relaxation_time_1e10_W_per_m_K2_s": {"300 K": 2.5, "600 K": 6.3, "900 K": 10}, "doping_at_that_power_factor_per_cm3": {"300 K": 2e+19, "600 K": 6e+19, "900 K": 1e+20}, "seebeck_coefficient_at_that_power_factor_microvolt_per_K": {"300 K": -136, "600 K": -147, "900 K": -156}, "gap_of_these_bands_eV": 1.86}, "structure": {"cell": {"a": 4.03, "c": 8.827}, "sites": [["Ag", "1a", 0, 0, 0], ["La", "2g", 0, 0.5, 0.3586], ["Cu", "1b", 0.5, 0.5, 0], ["O", "1c", 0.5, 0.5, 0.5], ["O", "1d", 0, 0, 0.5], ["S", "2g", 0, 0.5, 0.8224]], "relaxed_in": "r²SCAN", "starting_structure": "a calculated one from the Open Quantum Materials Database"}, "ground_state": {"method": "r²SCAN", "program": "dft", "energy_above_hull_meV_per_atom": 33, "magnetic_order": "none"}, "notes_on_the_results": {"notes": ["The bands have a gap of 1.86 eV, against a gap of 1.86 eV without spin–orbit coupling. r²SCAN puts empty f bands too low and filled ones too high, so these results would be unreliable if the narrow f bands of La lay near a band edge, which this calculation doesn't tell.", "Within 0.3 eV of their bottom, the conduction bands have minima at Γ (one valley).", "The sums count the calculated bands' states within 1.2 eV of the band edges, with BoltzTraP2's limit on the Fermi function's argument (fd._FD_XMAX) set to 60. For the second set, our script finds the mean squared velocity at each energy in bins of 0.005 meV, on up to eight randomly shifted k-meshes.", "BoltzTraP2 interpolated the bands from 278 k-points that symmetry leaves distinct, and misses further points near the edges by about 1 meV. The crystal's lattice planes lie up to 8.8 Å apart, so each k-point near a band edge was put on a line of 12 across the zone, at right angles to those planes. As a check, the sums were repeated with lines of half as many, and with a Fourier series that is smoother from one line to the next, each time with other random shifts. That changes the given tables of Seebeck coefficients and conductivities by 1% or less, with a coefficient's size taken as at least 86 μV/K and at most 500.", "The undoped values hang on the gap, and the coefficient above all on the assumption that electrons and holes have the same relaxation time. At 900 K they hold only for a perfect crystal, since a real one's defects can outnumber so few carriers. At 300 and 600 K so few carriers cross the gap that they aren't given."]}, "run_times": {"this_property": ["r²SCAN+SOC single point with band energies, 3 runs (8 atoms, 64 k-points): from 13 s (bands at 48 k-points) to 34 s (bands at 30 k-points) on 16 vCPUs, summing to 64 s.", "r²SCAN+SOC single point with band energies (8 atoms, 64 k-points, bands at 190 k-points): 4.7 min on 4 vCPUs (Intel Xeon).", "BoltzTraP2, band interpolation and Boltzmann transport, 3 runs (8 atoms, 12 bands): from 21 s to 32 s (both of those: 278 irreducible k-points) on 4 vCPUs (AMD EPYC), summing to 79 s.", "BoltzTraP2, band interpolation and search for valleys (8 atoms, 12 bands, 94 irreducible k-points): 3 s on 4 vCPUs (Intel Xeon).", "Together these used 41 vCPU-minutes."]}}